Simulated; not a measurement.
{"formula": "Cs3Rb(SeO3)2", "space_group": "P-3m1", "property": "spin–orbit splittings at the band edges", "method": {"name": "r²SCAN with spin–orbit coupling", "program": "dft", "known_error": "In our tests on 11 semiconductors with no atom heavier than tellurium, r²SCAN's split-off energies were typically 5% under the measured ones (in Carrier and Wei, arXiv:cond-mat/0403409), while its gaps are usually too narrow, and its spin splittings have had only one test against measurement (Sakano et al., arXiv:1205.3005)."}, "notes": ["The bands, and so the gap, were made self-consistent with spin–orbit coupling, with no atom moved.", "The crystal has an inversion, which with time reversal keeps every level twofold, so no band's spins are split.", "The remaining notes are on the crystal's structure and ground state.", "The gap in r²SCAN+rVV10 is typically 20 to 30% too narrow, by our tests."], "values": {"r²SCAN_gap_without_the_coupling_eV": 4.63, "r²SCAN_gap_with_the_coupling_eV": 4.63, "valence_top_at": "L", "conduction_bottom_at": "K", "valence_spin_splitting_meV": 0, "valence_spin_splitting_coefficient_α_eV_Å": 0, "conduction_spin_splitting_meV": 0, "conduction_spin_splitting_coefficient_α_eV_Å": 0}, "structure": {"cell": {"a": 6.447, "c": 7.745}, "sites": [["Cs", "1a", 0, 0, 0], ["Cs", "2d", "1/3", "2/3", 0.3447], ["Rb", "1b", 0, 0, 0.5], ["Se", "2d", "1/3", "2/3", 0.8143], ["O", "6i", 0.1959, 0.8041, 0.7212]], "relaxed_in": "r²SCAN+rVV10", "starting_structure": "a calculated one from the Alexandria database"}, "ground_state": {"method": "r²SCAN+rVV10", "program": "dft", "energy_above_hull_meV_per_atom": 0, "magnetic_order": "none"}, "notes_on_the_results": {"notes": ["Without the coupling, neither edge is a threefold level that lies clear of the other bands, so no split-off energy is given."]}, "run_times": {"this_property": ["r²SCAN single point, 2 runs (12 atoms): 8 s (36 k-points) and 16 s (144 k-points) on 4 vCPUs (Intel Xeon).", "r²SCAN single point with band energies, 2 runs (12 atoms, 36 k-points): 9 s (bands at 42 k-points) and 17 s (bands at 55 k-points) on 4 vCPUs.", "r²SCAN+SOC single point with band energies (12 atoms, 36 k-points, with a search for the band edges over many further k-points): 14 s on 16 vCPUs (Intel Xeon).", "Together these used 7.1 vCPU-minutes."]}}